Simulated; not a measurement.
{"film": "amorphous In–Ga–Zn oxide (In:Ga:Zn = 2:1:2)", "defect": "an oxygen vacancy", "method": "Plane-wave PAW DFT in VASP 6.6.1, with the potentials In_d, Ga_d_GW, Zn, O and H, at 450 eV, in a periodic amorphous cell of about 72 metal atoms, made self-consistent at the one k-point (¼, ¼, ¼). Each run begins with a rough one in PBEsol, which in a charged cell gives a BRMIX warning, as it starts from neutral atoms. Every run is a single point at a structure that r²SCAN relaxed in our DFT code, in a cell that a learned potential had quenched. A defect's structure is a minimum from a search about one site. It needn't be the lowest there, nor its charge the stable one. The cell has one defect for about 100 O, and a uniform background cancels any charge. Its O are matched to the perfect film's by the least movement, which also names any vacant site, and a distance from the defect is from the nearest of that site and its H. The O K edge is the absorption of X-rays by one O's 1s electron, in the dipole approximation, as the mean of three polarisations. The cell is made self-consistent, without spin, with a whole 1s electron or half of one taken from that O and from the cell, in the meta-GGA r²SCAN or LAK. With that density held, the empty levels are found at four special k-points. A line's energy is its level, plus the cost in total energy of the whole hole in the same functional, plus one constant for each method, which puts crystalline ZnO's highest peak at 537.6 eV, the median of seven published spectra, which span 1.1 eV. Lines are Gaussians, 1 eV wide at half height, and there are no vibrations or excitations of a second electron. Everything is for 528 to 548 eV. The edge is where the cross-section first reaches 0.25 Mb, the mean energy is weighted by it, and a peak is a maximum that stands out by 3% of the highest. An initial-state shift is the depth of r²SCAN's 1s level with no hole, less the mean in the perfect cell. For that, the levels of the half of the atoms that lie furthest from the defect are aligned with the perfect cell's. The O is the hydroxyl's, or at a vacancy the one within 4 Å whose level the vacancy changes most, up or down. It's compared with the O at the same site of the perfect film. A film's spectrum would be the mean over all its O. In, Ga and Zn count as bonded to O within 2.65, 2.35 and 2.5 Å, and to H within 2.45, 2.2 and 2.25, and H to O within 1.3.", "film's_making": "The film is modelled by 7 cubic, periodic and stoichiometric cells of 161 atoms, with no surface and no hydrogen of their own. A learned potential cooled each from a melt, at 10 K/ps from 1,900 to 700 K, at no pressure. 1 more of this film's cells was dropped for beginning to crystallise. r²SCAN relaxed the cells to zero pressure, though a cube keeps a shear stress of about 1 GPa, and aged them: it put a vacancy (neutral, and +2) or a proton at each O, or a hydride beside each metal atom, relaxed, undid that and relaxed again, and kept any form that was over 0.04 eV lower with no O–O or metal–metal bond. A wider search can still find lower ones. A sputtered or ALD film isn't made so, and its structure may differ.", "known_errors": "At three sites in r²SCAN with a whole hole, a 3×3×3 mesh in place of the four k-points changed the cross-section by 1% on average, and moved the edge and peaks by at most 0.1 eV, though a faint peak can come or go. No larger cell was tried, and no second code has repeated a spectrum.", "lab_check": "Six measured peaks of crystalline β-Ga₂O₃, In₂O₃ and Mg(OH)₂ were compared with our nearest ones. On the scale that we had fixed beforehand, from the highest peaks of ZnO and MgO, r²SCAN's with a whole hole were 1.0 eV off on average, or 30% of the peaks' spacing, which misses our bar of 15%. That matched different peaks of MgO, so after seeing the spectra we set the scale here on ZnO alone. On it the miss is 0.5 eV (15%) with a whole hole in either functional, which is no fresh test. Half a hole does as well on the oxides, but gives no separate first peak in the hydroxide. The heights weren't checked, and we found no measured spectrum of a film like these or of a defect.", "series": "O K edges: oxygen vacancies in amorphous In–Ga–Zn oxide (In:Ga:Zn = 2:1:2)", "cell": {"name": "cell 6, site 87", "atoms_with_no_defect": "In28 Ga14 Zn28 O91", "side_Å": 12.82, "film's_density_g/cm³": 6.03}, "charge": "0", "metals_about_the_vacant_site_in_the_perfect_film": "In3Zn", "atoms_within_4_Å_of_the_defect_or_described_below,_by_their_numbers_in_this_cell,_xyz_in_Å": "the vacant site: 0.00 0.00 0.00; In 0: 1.24 0.17 -1.19; Zn 46: -0.26 1.37 1.08; In 12: -2.06 -0.13 -0.53; O 93: -1.83 -1.40 1.08; In 14: 0.08 -2.23 1.37; O 79: 1.96 -1.08 1.53; O 156: -2.14 1.79 0.43; O 128: -1.82 -1.79 -1.81; O 76: -1.07 0.83 2.85; O 141: 0.62 -0.43 -3.23; O 89: 1.12 2.27 -2.16; O 94: -1.97 1.17 -2.41; O 152: 0.77 2.99 1.35; O 88: 3.29 0.99 -0.72; O 137: 2.76 -1.58 -1.57; Zn 55: 3.34 0.30 1.16; Ga 35: -0.70 2.49 -2.81; O 145: -0.31 -3.81 -0.10; Zn 69: -0.57 -3.22 -2.01", "O": "atom 76", "is": "the most changed O within 4 Å", "neighbours_(and_how_many_O_each_metal_has)": "Ga at 1.81 Å (4 O), Zn at 2.01 Å (3 O), In at 2.43 Å (6 O), In at 2.51 Å (6 O)", "from_the_defect_Å": 3.15, "in_the_perfect_film": "Ga at 1.85 Å (5 O), Zn at 1.97 Å (4 O), In at 2.20 Å (6 O), In at 2.58 Å (6 O)", "moved_from_there_Å": 0.48, "initial-state_shift_in_r²SCAN_eV": 0.25, "of_which_the_change_from_the_perfect_film_eV": 0.72, "absorption_in_the_perfect_film": {"cross-section_in_Mb_at_every_0.5_eV_from_528_eV": {"r²SCAN, whole hole": "0.00 0.00 0.00 0.00 0.00 0.02 0.05 0.11 0.23 0.43 0.70 0.92 1.06 1.00 0.86 0.79 0.69 0.61 0.66 0.75 0.74 0.72 0.69 0.66 0.59 0.50 0.43 0.41 0.46 0.51 0.48 0.41 0.38 0.38 0.38 0.37 0.35 0.33 0.33 0.33 0.32", "r²SCAN, half a hole": "0.00 0.00 0.00 0.01 0.02 0.04 0.08 0.15 0.26 0.41 0.59 0.83 1.01 1.01 0.98 0.92 0.80 0.75 0.82 0.86 0.86 0.86 0.88 0.85 0.74 0.61 0.53 0.55 0.61 0.61 0.54 0.51 0.51 0.50 0.47 0.44 0.40 0.38 0.37 0.36 0.34", "LAK, whole hole": "0.00 0.00 0.00 0.00 0.01 0.02 0.05 0.11 0.23 0.43 0.68 0.89 1.04 0.99 0.85 0.77 0.68 0.60 0.62 0.71 0.72 0.69 0.65 0.62 0.56 0.48 0.43 0.40 0.44 0.49 0.47 0.40 0.38 0.39 0.38 0.36 0.35 0.33 0.31 0.32 0.31"}, "peaks_in_eV_(and_Mb)": {"r²SCAN, whole hole": "534.1 (1.07), 537.6 (0.75), 542.5 (0.51)", "r²SCAN, half a hole": "534.2 (1.03), 539.1 (0.88), 542.3 (0.62)", "LAK, whole hole": "534.1 (1.05), 537.8 (0.72), 542.6 (0.49)"}, "edge_eV": {"r²SCAN, whole hole": 532.07, "r²SCAN, half a hole": 531.97, "LAK, whole hole": 532.05}, "mean_energy_eV": {"r²SCAN, whole hole": 538.62, "r²SCAN, half a hole": 538.86, "LAK, whole hole": 538.6}}, "absorption_with_the_defect": {"cross-section_in_Mb_at_every_0.5_eV_from_528_eV": {"r²SCAN, whole hole": "0.00 0.00 0.00 0.00 0.00 0.01 0.05 0.14 0.31 0.64 0.98 1.06 1.03 0.97 0.89 0.82 0.74 0.64 0.61 0.61 0.62 0.64 0.67 0.65 0.59 0.48 0.42 0.40 0.40 0.40 0.38 0.36 0.32 0.31 0.32 0.32 0.32 0.32 0.31 0.34 0.36", "r²SCAN, half a hole": "0.00 0.00 0.00 0.00 0.01 0.03 0.07 0.17 0.34 0.61 0.81 0.96 1.12 1.16 1.08 0.98 0.85 0.77 0.75 0.74 0.77 0.85 0.88 0.84 0.72 0.60 0.54 0.53 0.52 0.49 0.47 0.41 0.39 0.39 0.38 0.37 0.36 0.33 0.36 0.38 0.40", "LAK, whole hole": "0.00 0.00 0.00 0.00 0.00 0.01 0.06 0.17 0.33 0.65 0.96 1.04 1.00 0.96 0.87 0.79 0.70 0.61 0.58 0.58 0.59 0.61 0.62 0.61 0.57 0.48 0.42 0.40 0.40 0.38 0.36 0.35 0.31 0.30 0.32 0.31 0.32 0.32 0.31 0.33 0.36"}, "peaks_in_eV_(and_Mb)": {"r²SCAN, whole hole": "533.4 (1.06), 538.9 (0.67)", "r²SCAN, half a hole": "534.3 (1.17), 539.0 (0.88)", "LAK, whole hole": "533.4 (1.04), 539.0 (0.62)"}, "edge_eV": {"r²SCAN, whole hole": 531.85, "r²SCAN, half a hole": 531.78, "LAK, whole hole": 531.78}, "mean_energy_eV": {"r²SCAN, whole hole": 538.22, "r²SCAN, half a hole": 538.43, "LAK, whole hole": 538.2}}, "change_from_the_perfect_film_eV": {"edge": {"r²SCAN, whole hole": -0.23, "r²SCAN, half a hole": -0.19, "LAK, whole hole": -0.27}, "mean energy": {"r²SCAN, whole hole": -0.4, "r²SCAN, half a hole": -0.44, "LAK, whole hole": -0.4}}, "run_times": ["r²SCAN ground state, with core levels and field gradients, in VASP, 2 runs (160 to 161 atoms): 447 to 481 s each on 16 vCPUs (AMD EPYC, Intel Xeon).", "r²SCAN single point with a core hole, and its absorption at that density, in VASP, 2 runs (160 to 161 atoms): 2,271 to 2,570 s each on 16 vCPUs (AMD EPYC, Intel Xeon).", "r²SCAN single point with half a core hole, and its absorption at that density, in VASP, 2 runs (160 to 161 atoms): 1,856 to 4,045 s each on 16 vCPUs (AMD EPYC).", "LAK single point with a core hole, and its absorption at that density, in VASP, 2 runs (160 to 161 atoms): 1,594 to 2,981 s each on 16 vCPUs (AMD EPYC, Intel Xeon).", "LAK ground state, with core levels and field gradients, in VASP, 2 runs (160 to 161 atoms): 470 to 859 s each on 16 vCPUs (AMD EPYC, Intel Xeon)."]}